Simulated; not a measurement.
{"formula": "Y2Ni3IrP4", "space_group": "P-4m2", "property": "plasma frequency and Fermi velocity", "method": {"name": "r²SCAN", "program": "The DFT code and BoltzTraP2 26.3.1", "known_error": "In our tests on 28 metals, its plasma frequencies missed the measured ones by 13% in the median and were mostly too high, most of all in the magnets Fe and FeSn, at 1.7 and 2.6 times the measured."}, "notes": ["BoltzTraP2 interpolated the bands from 846 irreducible k-points. The sums over the Fermi surface are at 300 K, without spin–orbit coupling. The plasma frequency is Drude's, unscreened. All electrons are taken to have one mean free path λ, which isn't calculated. Correlations that make electrons heavier are left out."], "caution": "The crystal's structure or ground state is in some doubt; see the notes after the results.", "structure": {"cell": {"a": 4.002, "c": 9.141}, "sites": [["Y", "2g", 0, 0.5, 0.2601], ["Ni", "1a", 0, 0, 0], ["Ni", "2g", 0, 0.5, 0.6151], ["Ir", "1b", 0.5, 0.5, 0], ["P", "1c", 0.5, 0.5, 0.5], ["P", "1d", 0, 0, 0.5], ["P", "2g", 0, 0.5, 0.861]], "relaxed_in": "r²SCAN", "starting_structure": "a calculated one from the Alexandria database"}, "values": {"plasma_frequency_eV": 3.51, "rms_fermi_velocity_1e5_m_per_s": 4.29, "resistivity_times_mean_free_path_1e-16_ohm_m2": 20.1, "lowest_plasma_frequency_eV": 2.99, "highest_plasma_frequency_eV": 3.73, "resistivity_times_mean_free_path_along_best_axis_1e-16_ohm_m2": 17.0, "resistivity_times_mean_free_path_along_worst_axis_1e-16_ohm_m2": 31.8}, "ground_state": {"method": "r²SCAN", "program": "dft", "energy_above_hull_meV_per_atom": 87, "magnetic_order": "none", "kind_of_order_is_decided_in_this_method": false}, "notes_on_the_results": {"notes": ["The plasma frequency is 3.73 eV in the ab plane and 2.99 along c, with a root mean square of 3.51. On their own k-mesh, these sums have 0.37 states per eV and atom at the Fermi level.", "The resistivity times λ is 17.0 × 10⁻¹⁶ Ω m² in the ab plane and 31.8 along c, with a harmonic mean of 20.1.", "The remaining notes are on the crystal's structure and ground state.", "The magnetic order is undecided, since the lowest states are too close to rank with confidence."]}, "run_times": {"this_property": ["r²SCAN single point with band energies (10 atoms, 294 k-points, bands at 60 k-points): 22 s on 4 vCPUs (AMD EPYC).", "r²SCAN single point with band energies, 6 runs (10 atoms, 294 k-points): from 11 s (bands at 135 k-points) to 25 s (bands at 320 k-points) on 16 vCPUs, summing to 2.0 min.", "BoltzTraP2, band interpolation and Boltzmann transport, 4 runs (10 atoms, 5 bands): from 5 s (60 irreducible k-points) to 9 s (846 irreducible k-points) on 4 vCPUs (AMD EPYC), summing to 25 s.", "Together these used 35 vCPU-minutes."]}}